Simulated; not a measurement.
{"formula": "Ti6Co16Si7", "space_group": "Fm-3m", "property": "magnetic moments under pressure", "method": {"name": "r²SCAN, from cells of slightly less and more volume with the shape and atoms relaxed, at 0 K", "program": "dft", "known_error": "In our tests of r²SCAN on three strongly magnetic metals, the net moment's fall with pressure was within 12% of the measured one in two of them, but three times too small in YFe₂, and in 29 crystals whose d ln m/d ln V was 1 or more, another meta-GGA found no magnetic order in half, and typically differed by a factor of two in the rest."}, "notes": ["The remaining notes are on the crystal's structure and ground state.", "r²SCAN puts the magnetic metals Cr, Fe and Co too low in energy beside many of their compounds, so one that has been made can seem unstable, most of all where that element is among its competing phases.", "r²SCAN can give a metal moments that are too large, or that the real one lacks, and can choose the wrong order."], "structure": {"cell": {"a": 11.077}, "sites": [["Ti", "24e", 0.2938, 0, 0], ["Co", "32f", 0.1188, 0.1188, 0.1188], ["Co", "32f", 0.3292, 0.3292, 0.3292], ["Si", "4a", 0, 0, 0], ["Si", "24d", 0, 0.25, 0.25]], "relaxed_in": "r²SCAN", "starting_structure": "a calculated one from the Materials Project"}, "values": {"log_moment_slope_with_log_volume": 3.0, "hydrostatic_bulk_modulus_GPa": 196}, "ground_state": {"method": "r²SCAN", "program": "dft", "energy_above_hull_meV_per_atom": 69, "magnetic_order": "antiferromagnetic"}, "notes_on_the_results": {"notes": ["With 2% less and more volume (steps of 0.02 in ln V), and the shape and atoms relaxed, in the same magnetic order, the pressure changes by +4.18 and −3.67 GPa, which is a bulk modulus of 196 GPa.", "The integral of the spin density's size, which is 0.61 μB per atom, changes by −6.01% when squeezed and by +6.01% when stretched, so d ln m/d ln V is 3.00."]}, "run_times": {"this_property": ["r²SCAN relaxation in a fixed cell, 3 runs (29 atoms, 7×7×7 k-mesh, spin-polarised): from 69 s (1 step) to 2.2 min (4 steps) on 16 vCPUs (AMD EPYC), summing to 5.5 min."]}}